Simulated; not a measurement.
{"formula": "Pu3Pb", "space_group": "Pm-3m", "property": "phonon-limited electrical resistivity", "method": {"name": "An attempt at harmonic phonons and their coupling to each spin's electrons by linear response in PBEsol, without spin–orbit coupling, and then at the Boltzmann equation with the spins held as they came out, whose result our own script scales to the converged plasma energies", "program": "dft", "known_error": "It leaves out magnons and disorder of the spins, and in our tests it gave 0.24 to 0.79 times the measured resistivities of seven magnets that are ordered at 300 K, and Fe's current a polarisation of 21%, against 77% measured in a film (arXiv:2412.20531), but no crystal in those tests has f electrons among its bands. Those runs had passed the checks that this one failed."}, "notes": ["Magnons and disorder of the spins are left out. They add to the resistivity and mix the two spins' currents, the more so the nearer the ordering temperature is, which isn't calculated here. PBEsol treats the f electrons of Pu as ordinary band electrons, which is wrong where they are nearly localised. Spin–orbit coupling, which mixes the spins, is left out too, and may matter with Pu and Pb.", "These numbers are for spins that are held in order, which can itself make directions differ. If the real crystal orders only below 300 K, or not at all, then at 300 K its current isn't polarised, and any disordered moments may scatter more than the phonons do.", "It's in PBEsol since we don't run r²SCAN's linear response on magnets.", "The remaining notes are on the crystal's structure and ground state.", "A partly filled 5f shell has several states in r²SCAN, and a calculation can end in one that is up to 0.1 eV per atom above the lowest, with another gap and another ranking of the magnetic orders. In our tests, r²SCAN's volumes for metals with moments on plutonium ran from 6% too small to 10% too large.", "The ground state's moments on plutonium are the spins alone, without the orbital moments that spin–orbit coupling brings. The real moments on plutonium, and their order, may be quite different, and in many such metals they vanish.", "DFT can miss strong correlation in the 5f bands of plutonium, so the real states at the Fermi level may be quite different.", "r²SCAN can give a metal moments that are too large, or that the real one lacks, and can choose the wrong order."], "caution": "Some of these results are doubtful; see the notes after them.", "values": {"resistivity_300K_microohm_cm": null}, "structure": {"cell": {"a": 4.816}, "sites": [["Pu", "3c", 0, 0.5, 0.5], ["Pb", "1a", 0, 0, 0]], "relaxed_in": "r²SCAN", "starting_structure": "a measured one from the Crystallography Open Database"}, "ground_state": {"method": "r²SCAN", "program": "dft", "energy_above_hull_meV_per_atom": 0, "magnetic_order": "ferromagnetic"}, "notes_on_the_results": {"notes": ["No value is given. Its Fermi surface has features that are too fine for the mesh. There were 3 runs, in which the phonons' mesh, the k-points and the Fermi surface's mesh stood for supercells of the following widths. At 14, 42 and 103 Å, the Fermi surface wasn't well resolved. At 14, 42 and 140 Å, the same happened. At 14, 42 and 187 Å, the run lacked the memory.", "The run's numbers follow all the same. They may be far off.", "The DFT code relaxed the crystal again in PBEsol, starting from the ground state's magnetic order, where its volume is 8.3% smaller. The moments within its atoms' spheres are 4% below the ground state's, and its net moment is 17.54 μB per formula unit, against the ground state's 18.15. Linear response gave its harmonic phonons and their coupling to each spin's electrons, on a mesh that stands for a supercell 14 Å wide.", "With the spins held as they came out, the Boltzmann equation gives a perfect crystal 99.3 μΩ cm from phonons at 300 K. The mean free path, weighted by the current, is 2.38 nm. That is so short that a real crystal's resistivity would begin to saturate.", "Carriers, in PBEsol: those of the majority spin have a plasma energy of 1.79 eV and 5.16 states per eV per atom, with λ = 0.77 and λ_tr = 0.85. Those of the minority have a plasma energy of 2.22 eV and 0.31 states per eV per atom, with λ = 0.72 and λ_tr = 0.71. λ_tr counts each collision by how much it turns the current.", "By Ziman's formula, each spin's conductivity goes as its plasma energy squared over λ_tr. If only phonons scatter, and no collision flips a spin, the current's spin polarisation is then −30%.", "By Drude's formula, the resistivity is scaled from the plasma energies on the Fermi surface's mesh to the converged ones. On half as many points along each axis of that mesh, it differs by 4%. For a spin that carries much of the current, the density of states on the mesh for the Fermi surface is 14% below the converged one, so λ is probably about as much too low. These numbers are from the run at 14, 42 and 140 Å. The phonons were calculated directly at none of the wavevectors that would double the primitive cell, so an instability there could be missed.", "The remaining notes are on the crystal's structure and ground state.", "Its volume ends 5% larger than in the measured structure from which it began, which is beyond the usual error.", "Spin–orbit coupling takes the ground state's density of states at the Fermi level from 2.31 to 1.11 per eV per atom. So large a change may come from a sharp peak, and is then unreliable."]}, "run_times": {"this_property": ["PBEsol single point (4 atoms, 5×5×5 k-mesh, spin-polarised): 14 s on 4 vCPUs (Intel Xeon).", "PBEsol relaxation, 2 runs (4 atoms, spin-polarised): 61 s (500 k-points, 7 steps) and 3.2 min (2,048 k-points, 4 steps) on 4 vCPUs (Intel Xeon).", "PBEsol DFPT electron–phonon coupling with its ground state and Boltzmann resistivity, 2 runs (4 atoms, 9×9×9 k-mesh, 3×3×3 q-mesh, spin-polarised): 11 min (22×22×22 fine k- and q-mesh) and 59 min (30×30×30 fine k- and q-mesh) on 60 vCPUs (Intel Xeon).", "PBEsol DFPT electron–phonon coupling with its ground state and Boltzmann resistivity, out of memory (4 atoms, 9×9×9 k-mesh, 3×3×3 q-mesh, spin-polarised): 10 min on 60 vCPUs (Intel Xeon).", "Together these used 80 vCPU-hours."]}}